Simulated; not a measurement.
{"formula": "SrHgPb", "space_group": "P6_3mc", "property": "Bader charges", "method": {"name": "r²SCAN, with Bader's analysis of the density", "program": "our DFT code", "known_error": "In our tests on over 100 crystals, our DFT code's and VASP's mean charges of an element differed by 0.01 e in the median, and by about 0.3 e at most, in perchlorates, where our DFT code's match a calculation with all the electrons."}, "notes": ["A Bader charge is not an oxidation state: in a salt it's usually smaller, and in an alloy it also counts how the atoms share the space.", "Our own script averages the atoms' charges, and gives any maximum of the density on a bond between two like atoms of a non-metal or metalloid to those atoms.", "Electrons between the atoms, as in an electride, count as an atom's unless the density has a maximum there.", "The values leave out spin–orbit coupling."], "caution": "The crystal's structure or ground state is in some doubt; see the notes after the results.", "values": {"mean_charges_e": {"Sr": 1.38, "Hg": -0.77, "Pb": -0.62}, "mean_basin_volumes_Å3": {"Sr": 21.0, "Hg": 33.4, "Pb": 37.1}}, "structure": {"cell": {"a": 5.047, "c": 8.3}, "sites": [["Sr", "2a", 0, 0, 0], ["Hg", "2b", "1/3", "2/3", 0.1933], ["Pb", "2b", "1/3", "2/3", 0.7864]], "relaxed_in": "r²SCAN", "starting_structure": "a calculated one from the Materials Project"}, "ground_state": {"method": "r²SCAN", "program": "our DFT code", "energy_above_hull_meV_per_atom": 0, "magnetic_order": "none"}, "notes_on_the_results": {"notes": ["The remaining notes are on the crystal's structure and ground state.", "Learned potentials relaxed some other structures of this formula and put them higher, and DFT didn't calculate them, so one may still be lower.", "Spin–orbit coupling takes the ground state's density of states at the Fermi level from 0.12 to 0.16 per eV per atom."]}, "run_times": {"this_property": ["Our DFT code, r²SCAN single point with Bader charges (6 atoms, 600 k-points): 16 s on 4 vCPUs (AMD EPYC)."]}}